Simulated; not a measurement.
{"property": "capture of carriers at a defect's level", "host": "α-quartz SiO₂", "formula": "SiO2", "space_group": "P3_221", "defect": "an interstitial N", "symbol": "N_i", "level": "(-2/-3)", "method": "Every value is calculated by DFT, and not measured, in our plane-wave PAW DFT code. Each is under its method's name: the screened hybrid HSE06; DD-r²SCAN, which is r²SCAN with a share of 1/ε∞ = 0.417 of unscreened exact exchange; the middle-range hybrid HISS; or plain r²SCAN, whose gap is too narrow. The cell has 144 sites, on r²SCAN's lattice, with one mean-value k-point and smooth cutoffs centred on 510 eV (HSE06 and HISS) and 540 eV (DD-r²SCAN and r²SCAN). Each charge's start came from a search of many sites, shapes and spins in r²SCAN and HSE06. HSE06 relaxed those starts. To find two states that a downhill path joins, one charge's structure is then given the other charge and relaxed. Each method relaxed both states at those spins, and followed each along the line through the minima, with closed shells kept unpolarised. Lower electronic states were searched for at both minima's structures, and not at the other points. The points take a looser SCF tolerance than the default, which moved a test's energy by under 0.2 meV. Where the carrier leaves its orbital on the defect, the difference of the two curves is extended as a straight line. Levels have Kumagai and Oba's correction (Phys. Rev. B 89, 195205), and count from that method's own band edges. The ions beyond the cell are added, as a second vibration that a point charge displaces, to the relaxation energies, Huang–Rhys factors, light, barriers and cross-sections. Cross-sections follow Alkauskas, Yan and Van de Walle (Phys. Rev. B 90, 075202), on each method's anharmonic curves. All take HSE06's electron–phonon coupling with the bands within 26 meV of the edge, uncorrected for the cell's charge, and a point charge's Sommerfeld factor at HSE06's harmonic mean mass. That analysis is by our own code. There is no spin–orbit coupling, dispersion term, vibrational entropy or narrowing of the gap by vibrations.", "lab_check": {"result": "This kind missed most of the marks that were set before it was compared with measurements. Only its levels passed. The figures are HSE06's, mostly for Si, Ge and GaN, and no gate oxide or silicon nitride was checked.", "levels": "Passed in HSE06 and DD-r²SCAN, and missed in the other two. 55 of 57 were found, and missed by 0.13 eV on average (10% of the gap), and by up to 0.67. DD-r²SCAN's missed by 0.13, HISS's by 0.18 and r²SCAN's by 0.28. Differences within a host missed by 0.14 eV, which is 90% of their mean size, though those over 0.2 eV had the right sign in 93% of pairs. The only three in oxides (Ga₂O₃ and ZnO) were all about 0.4 eV too shallow (34 to 71% of their depth). HSE06's gaps of GaN and AlN are 8% too narrow, and the other hybrids' 5 to 16% too wide. Oxides' gaps may be further off.", "relaxation_energies": "Missed. 20 were too large by 0.17 eV on average (53% of the measured mean), as an offset and not a factor, and the other hybrids' were larger still. In GaN about 0.07 eV of that comes from how the measured ones are defined. Changes within a host were good to 28%, and those over 0.1 eV had the right sign in 96% of pairs. Ten phonon energies were 37% too low, largely as they leave out the ions beyond the cell.", "light": "Missed. All 16 energies were too low, by 0.45 eV on average (17%; DD-r²SCAN's missed by 12% and HISS's by 11%) and by up to 1.3 in ZnO, though changes over 0.2 eV within a host all had the right sign. Ten widths in GaN were within 11% on average, but their order was unreliable.", "cross_sections": "Missed badly. 30 of 44 got a value. The 16 that release under three times their relaxation energy were off by a median factor of 10, and by up to 10⁵. The other 14 were off by a median factor of about 6,000, and by up to 10¹⁰ or more, nearly all too low, as were all 7 at attractive centres.", "barriers": "Missed. The cross-sections' own had a value for only 11, which missed by 0.02 eV on average, or as much as their size. Of the 16 classical barriers on the curves, 8 were under 0.1 eV, and the rest were 0.12 to 2.3 eV. So a high barrier or a small cross-section here doesn't show that the real capture is slow."}, "known_error": "A random sample, of 69 levels of 25 defects, was repeated in HSE06 in a cell about twice as large, at one k-point. In gaps over 2 eV the levels moved by 0.3% of the gap on average, the relaxation energies by 1.5% of their mean and the barriers by 5% of theirs. In narrower gaps those were 1.3%, 7% and 27%, the last mostly in a few cases. Cross-sections typically moved under twofold, but at worst by over 10⁵ (in Ge). By the later, fuller set of those repeats, about one in nine distances between the minima, and one in seven Huang–Rhys factors, moved by 10% or more. Searching 26 crossings in all coordinates changed their barriers by about 20% of their mean, and lowered 5 by over 0.1 eV. In a small cell, VASP's HSE06 repeated 172 sums of the two relaxation energies to 0.3% of their mean in the wider gaps, and to 0.5% in the narrower. In one more it ended in another electronic state, and was 55% higher. A barrier that rests on an extended curve is rough. Searching 47 defects again, with three times the random moves, found a state that was over 0.1 eV lower at 5 of their 154 stable charges (3%), all in oxides.", "definitions": "Q is the mass-weighted distance along the straight line from the higher charge's minimum (x = 0) to the lower's (x = 1). A charge's relaxation energy is its energy at the other's structure above its own minimum. Its phonon energy is from the cell's curvature along Q about that minimum, and its Huang–Rhys factor counts the phonons in its relaxation. A barrier on the curves is the least classical energy at which the two states meet, with the carrier at its band's edge. Tunnelling or a crossing off the line can make a real activation energy far lower, and a repulsive centre's field adds to it. Marcus's is (released − λ)²/4λ, for the mean relaxation energy λ, where the two are within twofold. A capture is inverted if it releases more than the final charge's relaxation energy. Light's energies are vertical ones, between the level and that band's edge. They're given where they lie in the gap and both charges keep the carrier on the defect, and don't show that it glows. A width is at half height, for a Gaussian. It takes one vibration along the line for all those in the cell, and so is narrower than they would give wherever soft and stiff ones both take part. A cross-section is for direct capture by many phonons alone, into one final structure, and is the coefficient over √(3kT/m), with the density-of-states mass. It leaves out capture through excited or hydrogen-like states, other vibrations, Auger capture and light, so a real one can be far larger. The carrier is taken to be in its band, though many oxides trap holes by themselves. A host's atom between the sites, with an empty site beside it, has sometimes just swung aside by about 1 Å, with its bonds whole. A small v is a vacancy.", "notes_with_values_in_HSE06_unless_they_name_another_method": ["Some of these results are doubtful; see the notes after them."], "band_gap_eV": {"HSE06": 7.82, "DD-r²SCAN": 10.58, "HISS": 8.97, "r²SCAN": 6.61}, "level_above_valence_band_eV": {"HSE06": 5.49, "DD-r²SCAN": 7.39, "HISS": 6.3, "r²SCAN": 4.6}, "distance_between_the_minima_u½Å": {"HSE06": 8.56, "DD-r²SCAN": 9.18, "HISS": 9.0, "r²SCAN": 8.46}, "longest_move_of_an_atom_Å": {"HSE06": 0.71, "DD-r²SCAN": 0.72, "HISS": 0.73, "r²SCAN": 0.7}, "part_of_each_relaxation_energy_from_ions_beyond_the_cell_eV": 0.33, "states": [{"charge": -2, "net_spin_μB": 1, "structure_in_HSE06": "One O lies between the sites, with 2 Si at 1.66 Å. One N lies between the sites, with 3 Si at 1.94 to 2.00 Å and 1 O at 2.33 Å. A 2-fold site of O is empty, 1.29 Å from the O and 1.04 Å from the N. Those two atoms are 2.33 Å apart.", "relaxation_energy_eV": {"HSE06": 1.72, "DD-r²SCAN": 2.05, "HISS": 2.04, "r²SCAN": 1.34}, "phonon_energy_meV": {"HSE06": 32, "DD-r²SCAN": 32, "HISS": 32, "r²SCAN": 32}, "Huang_Rhys_factor": {"HSE06": 45.0, "DD-r²SCAN": 57.0, "HISS": 56.0, "r²SCAN": 35.0}}, {"charge": -3, "net_spin_μB": 0, "structure_in_HSE06": "One Si lies between the sites, with 3 O at 1.62 to 1.64 Å and 1 N at 1.67 Å. One O lies between the sites, with 2 Si at 1.67 to 1.73 Å. One N lies 0.71 Å from a 2-fold site of O, with 3 Si at 1.67 to 1.82 Å. A 4-fold site of Si is empty, 1.26 Å from the Si, 5.18 Å from the O and 2.92 Å from the N.", "relaxation_energy_eV": {"HSE06": 2.41, "DD-r²SCAN": 2.66, "HISS": 2.58, "r²SCAN": 2.38}, "phonon_energy_meV": {"HSE06": 24, "DD-r²SCAN": 23, "HISS": 23, "r²SCAN": 24}, "Huang_Rhys_factor": {"HSE06": 91.0, "DD-r²SCAN": 100.0, "HISS": 100.0, "r²SCAN": 89.0}}], "electron_capture": {"reaction": "N_i(-2) + e⁻ → N_i(-3)", "centre": "repulsive", "energy_released_eV": {"HSE06": 2.33, "DD-r²SCAN": 3.19, "HISS": 2.67, "r²SCAN": 2.01}, "barrier_on_the_curves_eV": {"HSE06": 0.0, "HISS": 0.0, "r²SCAN": 0.04}, "Marcus's_barrier_eV": {"HSE06": 0.01, "DD-r²SCAN": 0.07, "HISS": 0.01, "r²SCAN": 0.0}, "emitted_light_eV": {"DD-r²SCAN": 0.53, "HISS": 0.1}, "absorbed_light_that_frees_the_carrier_eV": {"HSE06": 4.06, "DD-r²SCAN": 5.23, "HISS": 4.72, "r²SCAN": 3.35}, "doubts_on_the_cross_section": "A point charge overstates the repulsion of so heavy or weakly screened a carrier.", "direct_multiphonon_cross_section_at_300_K_cm²": {"HSE06": 6.5e-23, "DD-r²SCAN": 9.2e-24, "HISS": 6.1e-23, "r²SCAN": 2.5e-23}, "its_range_among_the_hybrids_in_decades": 0.8, "in_HSE06": {"coupling_eV_per_u½Å": 0.0066, "coupling_taken_at": "N_i(-3)", "Sommerfeld_factor_at_300_K": 1.3e-08, "coefficient_at_300_K_cm³_per_s": 1.1e-15, "cross_section_cm²": {"150 K": "under 1e-24", "450 K": 7.5e-22}, "its_activation_energy_near_300_K_eV": 0.17}}, "hole_capture": {"reaction": "N_i(-3) + h⁺ → N_i(-2)", "centre": "attractive", "energy_released_eV": {"HSE06": 5.49, "DD-r²SCAN": 7.39, "HISS": 6.3, "r²SCAN": 4.6}, "barrier_rests_on_an_extended_curve_in": "DD-r²SCAN and HISS", "barrier_on_the_curves_eV": {"HSE06": "not found, as too few points count", "DD-r²SCAN": "over 2.5", "HISS": "over 2.5", "r²SCAN": "not found, as too few points count"}, "Marcus's_barrier_eV": {"HSE06": 1.42, "DD-r²SCAN": "over 2.5", "HISS": 1.72, "r²SCAN": 1.01}, "emitted_light_eV": {"HSE06": 3.77, "DD-r²SCAN": 5.35, "HISS": 4.26, "r²SCAN": 3.25}, "its_width_at_0_K_eV": {"HSE06": 0.51, "DD-r²SCAN": 0.57, "HISS": 0.56, "r²SCAN": 0.5}, "absorbed_light_that_frees_the_carrier_eV": {"DD-r²SCAN": 10.05, "HISS": 8.88}, "doubts_on_the_cross_section": "An attractive centre often captures much faster through its hydrogen-like states.", "direct_multiphonon_cross_section_at_300_K_cm²": {"DD-r²SCAN": "under 1e-24", "HISS": "under 1e-24"}, "in_HSE06": {"coupling_eV_per_u½Å": 0.012, "coupling_taken_at": "N_i(-3)", "Sommerfeld_factor_at_300_K": 190.0}}, "agreement_between_methods": {"the_level_lies": {"in the gap's upper half": "HSE06, DD-r²SCAN, HISS and r²SCAN"}, "the_lower_barrier_on_the_curves_is": {"the electron's": "DD-r²SCAN and HISS"}, "the_electron's_capture_is": {"not inverted": "HSE06 and r²SCAN", "inverted": "DD-r²SCAN and HISS"}, "the_hole's_capture_is": {"inverted": "HSE06, DD-r²SCAN, HISS and r²SCAN"}, "range_of_λ_among_the_hybrids_as_percent_of_its_mean": 13}, "atoms_in_HSE06": {"orbital_that_takes_the_carrier": "By Löwdin's projections at x = 0.5 and one k-point, which can make like atoms differ, it has 78% on N1 (mostly p) and 6% on O1 (mostly p), and 0% on the half of the atoms that is furthest from the defect.", "bonds_and_near_distances_that_change_most_Å_from_-2_to_-3": ["Si3–O3 1.830 → 3.082", "Si3–N1 2.000 → 1.671", "Si1–N1 1.977 → 1.777", "Si2–N1 1.938 → 1.817", "O2–Si1 1.677 → 1.748", "Si1–O1 1.659 → 1.727"], "columns": "atom | place at x = 0, in Å from the defect's middle | move to x = 1, in Å | moments at x = 0 and 1, in μB | Bader charges likewise", "nearest_atoms": ["O1 | 0.92 0.23 -0.75 | 0.04 0.23 -0.25 | 0.03 0.00 | -1.65 -1.66", "N1 | -0.82 -0.24 0.73 | 0.32 -0.03 -0.15 | 0.79 0.00 | -1.57 -2.36", "Si1 | -0.20 -0.97 -1.00 | 0.11 0.06 -0.02 | 0.03 0.00 | 3.30 3.30", "Si2 | 0.67 1.00 0.70 | 0.10 0.04 -0.15 | 0.03 0.00 | 3.31 3.31", "Si3 | -2.23 -0.67 2.08 | 0.48 0.19 -0.42 | 0.02 0.00 | 3.32 3.30", "O2 | -0.60 -2.52 -0.52 | -0.14 0.03 -0.17 | 0.02 0.00 | -1.67 -1.67", "O3 | -3.45 -1.15 3.36 | -0.09 -0.39 0.59 | 0.00 0.00 | -1.65 -1.61", "O4 | -5.34 -2.45 4.84 | -0.50 -0.03 0.07 | 0.00 0.00 | -1.68 -1.69"]}, "curves_in_HSE06": {"columns": "x | Q in u½Å | the cell's energy in eV above its own minimum, of N_i(-2) | of N_i(-3). Brackets mark a point that the curve leaves out, as one charge's electrons are changing their state there or before it, and a dash one that wasn't obtained.", "points": ["-0.36 | -3.11 | 2.685 | 5.924", "-0.29 | -2.52 | 1.451 | 4.487", "-0.21 | -1.83 | 0.606 | 3.390", "-0.19 | -1.66 | 0.470 | 3.191", "0.00 | 0.00 | 0.000 | 2.075", "0.17 | 1.43 | 0.131 | 1.619", "0.33 | 2.85 | 0.351 | 1.231", "0.50 | 4.28 | 0.560 | 0.823", "0.67 | 5.71 | 0.777 | 0.426", "0.83 | 7.13 | 1.064 | 0.122", "1.00 | 8.56 | 1.388 | 0.000", "1.18 | 10.14 | 1.871 | 0.186", "1.33 | 11.35 | (2.443) | 0.624", "1.48 | 12.63 | – | 1.422", "1.63 | 13.91 | – | 2.622"]}, "host_crystal": {"primitive_cell_Å": ["4.9192 0.0000 0.0000", "-2.4596 4.2602 0.0000", "0.0000 0.0000 5.4160"], "supercell_matrix": [[-2, 1, 0], [-2, -3, 0], [2, 1, 2]], "nearest_image_Å": 13, "means_over_directions_in_r²SCAN": {"optical_permittivity": 2.4, "static_permittivity": 4.5, "mean_longitudinal_optical_phonon_meV": 124}, "masses_of_one_band_and_valley_in_HSE06": {"electron": {"density_of_states": 0.49, "harmonic_mean": 0.49}, "hole": {"density_of_states": 4.2, "harmonic_mean": 3.0}}}, "notes_on_the_results": {"notes_with_values_in_HSE06_unless_they_name_another_method": ["This N_i(-2) lies 0.18 eV above the lowest that was found at that charge, and so is metastable. The level between the two charges' lowest states is at 5.67 eV from the valence band's edge.", "N_i(-2) is never the lowest charge (a negative U), by at least 0.52 eV: -1 and -3 are equal at 6.18 eV from the valence band's edge.", "In HSE06, DD-r²SCAN, HISS and r²SCAN the charge correction of N_i(-3) is large or fits poorly, so the level is less sure.", "In HSE06 and r²SCAN the carrier moves to other atoms on the way to the valence band, and the curves follow it. Its first orbital might give a lower barrier.", "In HSE06, DD-r²SCAN, HISS and r²SCAN an atom moves by over 0.6 Å, so one straight vibration describes the change only roughly.", "A level that involves a strongly relaxed state can depend on the cell. "]}, "run_times": ["HSE06 relaxation and search for lower electronic states in our DFT code, 4 runs (145 atoms): 18 to 34 s each on one H200.", "HSE06 in our DFT code: both charges' relaxations, the points of both curves, and the searches for lower electronic states (145 atoms): 159 s on one H200.", "HSE06 relaxation of the perfect supercell, and band edges in the primitive cell, in our DFT code (144 atoms): 15 s on one H200.", "HSE06 electron–phonon couplings with the band edges in our DFT code (145 atoms): 101 s on one H200.", "DD-r²SCAN in our DFT code: both charges' relaxations, the points of both curves, and the searches for lower electronic states (145 atoms): 291 s on one H200.", "DD-r²SCAN relaxation of the perfect supercell, and band edges in the primitive cell, in our DFT code (144 atoms): 14 s on one H200.", "HISS in our DFT code: both charges' relaxations, the points of both curves, and the searches for lower electronic states (145 atoms): 230 s on one H200.", "HISS relaxation of the perfect supercell, and band edges in the primitive cell, in our DFT code (144 atoms): 24 s on one H200.", "r²SCAN in our DFT code: both charges' relaxations, the points of both curves, and the searches for lower electronic states (145 atoms): 577 s on 32 vCPUs (AMD EPYC).", "r²SCAN relaxation of the perfect supercell, and band edges in the primitive cell, in our DFT code (144 atoms): 10 s on 32 vCPUs (AMD EPYC)."]}